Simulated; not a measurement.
{"formula": "TlTbP2Se6", "space_group": "P2_1", "property": "piezoelectric response", "method": {"name": "r²SCAN+rVV10, from the Berry phases and stresses of strained cells, the Born charges and the vibrations at Γ, at 0 K, with the response to a field in r²SCAN", "program": "our DFT code", "known_error": "In our tests of r²SCAN on three crystals like wurtzite, d₃₃ was 2 to 20% from the measured one, and a soft crystal's coefficients, or those whose electrons' and atoms' parts largely cancel, can be much further off; none of those tests used our PAW files with 4f in the core."}, "notes": ["The coefficients are the independent ones of one domain, in Voigt's notation, with x along a and y in the plane of a and b. e is for a held strain, and d for a free crystal. Both change sign in the inverted crystal.", "The values leave out spin–orbit coupling.", "The remaining notes are on the crystal's structure and ground state.", "Tb is calculated as trivalent, with its 4f electrons held in the core, so their moment and levels are left out. Its PAW file is pslibrary's, regenerated with an added f projector that was set by agreement with VASP.", "The gap in r²SCAN+rVV10 is typically 20 to 30% too narrow, by our tests.", "The ground state's values with spin–orbit coupling are our DFT code's without it, plus the changes that VASP finds in r²SCAN, since our DFT code can't add it with our PAW files that hold 4f electrons in the core."], "values": {"largest_longitudinal_e_C_per_m2": 0.16, "largest_longitudinal_d_pC_per_N": 3.9, "largest_shear_d_pC_per_N": 6.7, "size_of_hydrostatic_d_pC_per_N": 2.5, "largest_longitudinal_g_mV_m_per_N": 36.6, "largest_thickness_coupling_k2_percent": 0.4, "largest_shear_thickness_coupling_k2_percent": 0.5, "largest_clamped_film_e31f_C_per_m2": 0.11, "largest_harvesting_figure_GPa": 0.13, "e_C_per_m2": {"e14": 0.08, "e16": -0.07, "e21": -0.1, "e22": -0.09, "e23": -0.03, "e25": 0.08, "e34": -0.07, "e36": -0.02}, "d_pC_per_N": {"d14": 4.1, "d16": -4.3, "d21": -1.2, "d22": -1.9, "d23": 0.6, "d25": 6.5, "d34": -3.3, "d36": -1.0}, "elastic_constants_GPa": {"C11": 59.6, "C12": 21.5, "C13": 19.2, "C22": 48.6, "C23": 22.7, "C33": 37.3, "C44": 21.5, "C55": 13.4, "C66": 19.0, "C15": 0.7, "C25": 2.3, "C35": 2.8, "C46": 1.7}}, "structure": {"cell": {"a": 6.761, "b": 7.54, "c": 10.163, "beta": 90.83}, "sites": [["Tl", "2a", 0.1824, 0, 0.4916], ["Tb", "2a", 0.2862, 0.7779, 0.9981], ["P", "2a", 0.1865, 0.2865, 0.8225], ["P", "2a", 0.3125, 0.5065, 0.7012], ["Se", "2a", 0.0917, 0.6915, 0.2601], ["Se", "2a", 0.0993, 0.7178, 0.7297], ["Se", "2a", 0.129, 0.4113, 0.0164], ["Se", "2a", 0.3517, 0.411, 0.5057], ["Se", "2a", 0.425, 0.0859, 0.8275], ["Se", "2a", 0.4267, 0.0875, 0.1752]], "relaxed_in": "r²SCAN+rVV10", "starting_structure": "a calculated one from the Materials Project"}, "ground_state": {"method": "r²SCAN+rVV10", "program": "our DFT code", "energy_above_hull_meV_per_atom": 0, "magnetic_order_without_4f_moments": "none"}, "notes_on_the_results": {"notes": ["The longitudinal e is largest in size along (x, y, z) = (−0.59, 0.67, 0.45), at −0.16 C/m². Of that, +0.04 comes from the electrons with the atoms held, and −0.20 from the atoms' shifts.", "A plate's most nearly longitudinal thickness vibration has a coupling k² of up to 0.4%, with the plate's normal along (x, y, z) = (−0.55, 0.67, 0.51). Along it, the static permittivity with the cell held is 12.0, and the stiffness against stretching is 51 GPa. A shear thickness vibration's k² is up to 0.5%, with the normal along (x, y, z) = (−0.73, 0.00, 0.69). Its motion is along (x, y, z) = (0.00, 1.00, 0.00), with an e of 0.10 C/m² in size and a stiffness at zero field of 18.5 GPa. The static permittivity along that normal is 12.2.", "In a film that its substrate holds in the plane, the transverse coefficient e₃₁,f, which is the charge on its faces for a stretch in the plane, is up to 0.11 C/m² in size, with the film's normal along b. With that normal, e₃₁,f is −0.11 C/m² for a stretch along (x, y, z) = (0.83, 0.00, −0.55), against +0.07 for one across that. Of the −0.11, +0.05 comes from the electrons with the atoms held, and −0.16 from the atoms' shifts, to which the vibration at 34 cm⁻¹ (76% Tl and 20% Se, by kinetic energy) gives −0.10. The harvesting figure e₃₁,f²/ε is up to 0.13 GPa, with the normal along b, where the film's relative permittivity is 11.8.", "In size, the largest longitudinal d is 3.9 pC/N, along (x, y, z) = (−0.63, −0.63, 0.45). The largest voltage coefficient g of a plate with electrodes on its faces, which is d over the free crystal's permittivity, both along its normal, is 36.6 mV m/N, along (x, y, z) = (−0.59, 0.66, 0.47). The largest shear coefficient of any cut is 6.7 pC/N in size, with the field along b, and the shear in the plane normal to the field. The hydrostatic coefficient, which is the polarisation that an equal pressure on all sides gives, is 2.5 pC/N in size. For a field along the polar axis, in whichever sense gives the larger result, the least of the three principal strain coefficients is −3.0 pC/N."]}, "run_times": {"this_property": ["Our DFT code, r²SCAN+rVV10 finite-difference Γ-point phonons with their ground state (20 atoms, 36 k-points): 76 min on 16 vCPUs (Intel Xeon).", "Our DFT code, r²SCAN DFPT permittivity and Born charges with their ground state (20 atoms, 36 k-points, 4×4×4 k-mesh for the field's response in a reduced basis): 7.8 min on 16 vCPUs (Intel Xeon).", "Our DFT code, r²SCAN+rVV10 single point with Berry-phase polarisation, 9 runs (20 atoms, 100 k-points): 42 s to 1.7 min each on 16 vCPUs (Intel Xeon), summing to 11 min.", "Together these used 25 vCPU-hours."]}}